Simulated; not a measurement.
{"formula": "Ti2CrIr2AgAl2", "space_group": "P-4m2", "property": "optical response and colour of a metal", "method": {"name": "r²SCAN", "program": "dft", "known_error": "In our tests on 21 metals, its reflectance near 633 nm missed the measured one by 4 percentage points in the median, but by 19 to 28 in copper, TiN and AuAl₂, and in an earlier test by 38 in VN."}, "notes": ["The spectrum is that of independent particles, without local fields or spin–orbit coupling. The free electrons' damping isn't calculated, but taken as 0.1 eV. The transitions between bands are smeared by 0.1 eV, and their lifetimes, which would smooth peaks and dips, are left out.", "A reflectance is a flat surface's at normal incidence, and the colour is that of its mirror reflection in daylight. They and ε are means over polarisations. The film is free-standing and has that mean ε, and the sunlight is AM1.5G. The sphere is far smaller than the wavelength, and a value for a range is a mean over photon energy.", "These are the figures of the magnetic order that is given, and can change much with that order. The plasma energy and colour can be far off if the moments are false.", "The lowest plasmon is taken as the first energy at which ε₁ rises through zero with an ε₂ under 2, or under 5 if that zero is sharp. The strongest peak of energy loss can lie far higher. Over 8 eV ε₁ often grazes zero, so the plasmon can be many eV wide, and another zero could have counted. Its energy hasn't been tested against measurement.", "The remaining notes are on the crystal's structure and ground state.", "r²SCAN puts the magnetic metals Cr, Fe and Co too low in energy beside many of their compounds, so one that has been made can seem unstable, most of all where that element is among its competing phases.", "r²SCAN can give a metal moments that are too large, or that the real one lacks, and can choose the wrong order."], "structure": {"cell": {"a": 4.337, "c": 6.172}, "sites": [["Ti", "2g", 0, 0.5, 0.24], ["Cr", "1a", 0, 0, 0], ["Ir", "1b", 0.5, 0.5, 0], ["Ir", "1d", 0, 0, 0.5], ["Ag", "1c", 0.5, 0.5, 0.5], ["Al", "2g", 0, 0.5, 0.7524]], "relaxed_in": "r²SCAN", "starting_structure": "a calculated one from the Open Quantum Materials Database"}, "values": {"unscreened_plasma_energy_of_free_electrons_eV": 2.85, "least_unscreened_plasma_energy_over_polarisations_eV": 2.76, "polarisation_of_plasmon_and_onset": "none, as they are those of the mean ε", "lowest_plasmon_eV": 16.64, "interband_onset_eV": null, "reflectance_percent": {"450 nm": 46, "550 nm": 52, "633 nm": 51, "650 nm": 51}, "permittivity_at_633_nm": {"ε1": 9.8, "ε2": 23}, "interband_ε2": {"0.5 eV": 36, "0.75 eV": 27, "1 eV": 22, "1.25 eV": 20, "1.5 eV": 20, "2 eV": 23, "3 eV": 17, "5 eV": 12}, "colour_CIELAB": {"L*": 77, "a*": -2, "b*": 5, "C*": 5}, "sunlight_absorbed_by_an_opaque_piece_percent": 49, "daylight_through_a_10_nm_film_percent": 20, "width_of_hyperbolic_range_eV": 0.0, "absorption_of_a_small_sphere_in_water_um2_per_um3": {"400 to 700 nm": 11, "700 to 1350 nm": 4.4}, "mean_interband_ε2_from_800_to_2500_nm": 24}, "ground_state": {"method": "r²SCAN", "program": "dft", "energy_above_hull_meV_per_atom": 78, "magnetic_order": "ferromagnetic"}, "notes_on_the_results": {"notes": ["The free electrons' plasma energy is 2.85 eV (2.9 across c and 2.8 along c). The mean ε₁ first rises through zero at 0.67 eV, but with an ε₂ of 32 that is too damped to count as a plasmon. The lowest zero that is sharp, or has little loss, is the plasmon at 16.64 eV.", "The mean ε₂ of the transitions between bands is already over 1 at 0.3 eV, the lowest energy that is looked at, so no onset is given. A clear window, in which it stays under 1 just above the plasmon, is looked for only where the plasmon lies under 5 eV.", "At 633 nm, depending on the polarisation, it reflects 53% across c and 48% along c, a contrast of 5 points.", "The absorption of a small sphere of it in water has no strong, clear peak between 0.5 and 5 eV, but rises to 46 μm² per μm³ by 5 eV. The sphere's plasmon needs ε₁ near −3.5 and a small ε₂.", "From 3.86 eV to 4.64 eV, ε₁ is negative for one polarisation and positive for another, and that is the widest of several such stretches. But to count as hyperbolic it has to be larger in size than ε₂ in both, and no such range is 0.05 eV wide. Within that stretch it comes nearest at 4.53 eV, where ε is 0.84 + 13i across c and −0.76 + 12i along c."]}, "run_times": {"this_property": ["r²SCAN single point with independent-particle optics (8 atoms, 720 k-points, 180-point k-mesh for the optics, 112 bands, k·p interpolation between the k-points, spin-polarised): 2.2 min on 4 vCPUs (AMD EPYC)."]}}